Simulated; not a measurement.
{"formula": "Tl2SnS3", "space_group": "C2/m", "property": "the band gap in LAK, TASK, mTASK or HLE17, semilocal stand-ins for a hybrid", "method": {"name": "a meta-GGA made for gaps, starting from the crystal as relaxed in r²SCAN+rVV10", "program": "VASP 6.6.1", "settings": {"functional": "mTASK"}, "run_in": "mTASK", "in_general": "Each meta-GGA is self-consistent on the ground state's structure and magnetic order, without spin–orbit coupling. In our tests against measured gaps, mean errors for s–p semiconductors and wide-gap insulators were: TASK +0.1 and −0.5 eV, mTASK +0.4 and +0.5, LAK −0.2 and −2.4, HLE17 −0.3 and −1.7, and r²SCAN −0.6 and −2.5. All were low for oxides with empty d shells, and TASK averaged −0.7 in oxides and fluorides. VASP gives the levels, and our own scripts find the band edges. Any check in GPAW calls Libxc through a wrapper of our own for LAK and HLE17, and makes some of its PAW files afresh.", "caveats": ["With Tl, Pb or Bi, mTASK's gaps lay 1.0 eV over the measured ones on average in our six tests, partly for want of spin–orbit coupling."]}, "notes": ["With Tl, Pb or Bi, mTASK's gaps lay 1.0 eV over the measured ones on average in our six tests, partly for want of spin–orbit coupling."], "structure": {"cell": {"a": 22.97, "b": 3.851, "c": 7.376, "beta": 93.69}, "sites": [["Tl", "4i", 0.0076, 0, 0.2535], ["Tl", "4i", 0.1614, 0, 0.7854], ["Sn", "4i", 0.3496, 0, 0.7224], ["S", "4i", 0.2172, 0, 0.2815], ["S", "4i", 0.4099, 0, 0.4742], ["S", "4i", 0.4139, 0, 0.9874]], "relaxed_in": "r²SCAN+rVV10", "starting_structure": "a measured one from the Crystallography Open Database"}, "values": {"band_gap_in_mTASK_in_eV": 1.86, "excess_of_the_least_direct_gap_over_the_band_gap_in_mTASK_in_eV": 0}, "notes_on_the_results": {"notes": ["Band gap in mTASK, by VASP, on the structure that r²SCAN+rVV10 gave: 1.86 eV, direct, at Γ.", "Band gap in r²SCAN+rVV10 itself, by our DFT code in the ground state: 1.07 eV, indirect, from Γ to the zone-boundary point k = (0.5, 0.5, 0). Here k is in the reciprocal axes of the conventional cell."]}, "run_times": {"this_calculation": ["VASP, mTASK ground state and band-edge search (12 atoms, 36 k-points): 11 min on 16 vCPUs (AMD EPYC)."]}}